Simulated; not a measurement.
{"formula": "C8H20O4P2Se5", "space_group": "P-1", "property": "Bader charges", "method": {"name": "r²SCAN+rVV10, with Bader's analysis of the density", "program": "our DFT code", "known_error": "In our tests on over 100 crystals, our DFT code's and VASP's mean charges of an element differed by 0.01 e in the median, and by about 0.3 e at most, in perchlorates, where our DFT code's match a calculation with all the electrons."}, "notes": ["Sites are numbered by element in the order of the structure's list, and are given only where an element's atoms differ by 0.05 e or more.", "A Bader charge is not an oxidation state: in a salt it's usually smaller, and in an alloy it also counts how the atoms share the space.", "Our own script averages the atoms' charges, and gives any maximum of the density on a bond between two like atoms of a non-metal or metalloid to those atoms.", "The remaining notes are on the crystal's structure and ground state.", "In a crystal of molecules, the gap in r²SCAN+rVV10 was typically 35 to 45% narrower than by G₀W₀ in our tests."], "structure": {"cell": {"a": 8.26, "b": 10.846, "c": 12.369, "alpha": 115.03, "beta": 108.78, "gamma": 91.29}, "sites": [["C", "2i", 0.0643, 0.4141, 0.3516], ["C", "2i", 0.0946, 0.0557, 0.8163], ["C", "2i", 0.1814, 0.0928, 0.956], ["C", "2i", 0.2471, 0.3922, 0.3635], ["C", "2i", 0.3328, 0.8045, 0.0561], ["C", "2i", 0.3728, 0.4664, 0.7949], ["C", "2i", 0.402, 0.9061, 0.1962], ["C", "2i", 0.4346, 0.4794, 0.1404], ["H", "2i", 0.0113, 0.3612, 0.3941], ["H", "2i", 0.037, 0.923, 0.2064], ["H", "2i", -0.0193, 0.376, 0.2512], ["H", "2i", 0.065, 0.5246, 0.4018], ["H", "2i", 0.0912, 0.9474, 0.7545], ["H", "2i", 0.1165, 0.0226, 0.978], ["H", "2i", 0.1733, 0.1986, 0.0167], ["H", "2i", 0.1931, 0.7672, 0.0218], ["H", "2i", 0.3181, 0.0826, 0.9794], ["H", "2i", 0.331, 0.4256, 0.4634], ["H", "2i", 0.3051, 0.446, 0.3238], ["H", "2i", 0.2978, 0.539, 0.8407], ["H", "2i", 0.3263, 0.441, 0.6932], ["H", "2i", 0.3584, 0.85, -0.0017], ["H", "2i", 0.3634, 0.5538, 0.1885], ["H", "2i", 0.3891, 0.4583, 0.0401], ["H", "2i", 0.376, 0.8605, 0.2541], ["H", "2i", 0.4063, 0.383, 0.1444], ["H", "2i", 0.3989, 0.7163, 0.0444], ["H", "2i", 0.4588, 0.0553, 0.7683], ["P", "2i", 0.1473, 0.2619, 0.7575], ["P", "2i", 0.4045, 0.1756, 0.3149], ["O", "2i", 0.1975, 0.1342, 0.782], ["O", "2i", 0.2381, 0.2441, 0.2901], ["O", "2i", 0.3099, 0.0224, 0.2141], ["O", "2i", 0.3407, 0.34, 0.8052], ["Se", "2i", 0.0232, 0.6283, 0.1642], ["Se", "2i", 0.043, 0.1917, 0.5436], ["Se", "2i", 0.2486, 0.0507, 0.4955], ["Se", "2i", 0.3714, 0.7442, 0.6945], ["Se", "2i", 0.4844, 0.1969, 0.515]], "relaxed_in": "r²SCAN+rVV10", "starting_structure": "a measured one from the Crystallography Open Database"}, "values": {"mean_charges_e": {"C": 0.2, "H": 0.04, "P": 2.08, "O": -1.36, "Se": -0.22}, "charges_of_unlike_sites_e": {"C1": 0.0, "C2": 0.42, "C3": -0.01, "C4": 0.42, "C5": -0.01, "C6": 0.42, "C7": 0.41, "C8": -0.01, "H1": 0.02, "H2": 0.07, "H3": 0.02, "H4": 0.03, "H5": 0.05, "H6": 0.04, "H7": 0.02, "H8": 0.03, "H9": 0.02, "H10": 0.04, "H11": 0.05, "H12": 0.04, "H13": 0.04, "H14": 0.02, "H15": 0.02, "H16": 0.03, "H17": 0.04, "H18": 0.04, "H19": 0.04, "H20": 0.08, "Se1": -0.41, "Se2": -0.15, "Se3": 0.04, "Se4": -0.44, "Se5": -0.17}, "mean_basin_volumes_Å3": {"C": 9.2, "H": 7.0, "P": 9.1, "O": 14.3, "Se": 34.3}}, "ground_state": {"method": "r²SCAN+rVV10", "program": "our DFT code", "energy_above_hull_meV_per_atom": 106, "magnetic_order": "none"}, "run_times": {"this_property": ["Our DFT code, r²SCAN+rVV10 single point with Bader charges (78 atoms, 45 k-points): 80 s on 16 vCPUs (Intel Xeon)."]}}